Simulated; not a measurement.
{"formula": "GaOF", "space_group": "P4_12_12", "property": "second-order optical susceptibility", "method": {"name": "the symmetry of the structure as r²SCAN relaxed it, within 0.03 Å", "program": "dft", "known_error": "It is exact for that structure, but the relaxation can lose a weak distortion, and can't find one that the starting structure's symmetry forbids."}, "notes": ["It is zero at low frequency, since the point group allows only d₁₄ = −d₂₅, which Kleinman's symmetry forbids there. At higher frequencies d₁₄ needn't be zero.", "The remaining notes are on the crystal's structure and ground state.", "The gap in r²SCAN is typically 20 to 30% too narrow, by our tests."], "structure": {"cell": {"a": 4.886, "c": 5.604}, "sites": [["Ga", "4a", 0.0648, 0.0648, 0], ["O", "4a", 0.3328, 0.3328, 0], ["F", "4a", 0.6895, 0.6895, 0]], "relaxed_in": "r²SCAN", "starting_structure": "a calculated one, made by putting other elements into a structure from the Materials Project or the Crystallography Open Database and relaxing it with the learned potential PET-OMat"}, "values": {"powder_d_pm_per_V": 0.0, "largest_d_with_pump_and_harmonic_polarised_alike_pm_per_V": 0.0}, "ground_state": {"method": "r²SCAN", "program": "dft", "energy_above_hull_meV_per_atom": 14, "magnetic_order": "none"}}